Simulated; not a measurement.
{"formula": "Ca3Ti2O7", "space_group": "Imm2", "property": "spontaneous polarisation and its reversal", "method": {"name": "r²SCAN, by the Berry phase along a path from a relaxed non-polar structure, at 0 K", "program": "The DFT code, with our own scripts for that structure, the path, the branch and the barrier", "known_error": "In our tests on 22 ferroelectric phases, the polarisation at 0 K was typically 28% from the one measured at finite temperature and usually too high, by half or more in all five with barriers under 5 meV per atom. At worst it was 6.6 times the measured one in SrBi₂Ta₂O₉ and 3.5 times in Sn₂P₂S₆, or 1.9 and 2.3 times other published values, which we took up only after seeing those misses. No measurement tests the barrier or the field."}, "notes": ["The polarisation is the change from the reference, a non-polar structure halfway to the reversed crystal, on the one branch that the Berry phase follows over 6 points of a path from there to the crystal, which are interpolated and not relaxed. It is the charge that this route carries, and one that moves other atoms, or turns whole molecules, can give another size or the opposite sign.", "The reference was relaxed with its symmetry held, and is given with its own axes, origin and order of sites.", "The shifts of the crystal's sites run from the reference to the crystal, and are measured from the mean of the O atoms.", "The reference is the top of the path. Another route could be easier.", "The ideal field comes from the path's steepest slope of the energy against the polarisation, with the whole crystal turning over at once. Real crystals switch at far lower fields, by moving the walls between domains, if they don't break down first.", "References were sought only in the crystal's primitive cell. An antipolar order that needs a larger cell wasn't tried, and could lie far lower, even below the crystal.", "The remaining notes are on the crystal's structure and ground state.", "The gap in r²SCAN is typically 20 to 30% too narrow, by our tests."], "caution": "Some of these results are doubtful; see the notes after them.", "structure": {"cell": {"a": 3.84, "b": 19.425, "c": 3.882}, "sites": [["Ca", "2a", 0, 0, 0], ["Ca", "4d", 0, 0.1851, 0.0416], ["Ti", "4d", 0, 0.3991, 0.0499], ["O", "2b", 0, 0.5, 0.0966], ["O", "4d", 0, 0.0986, 0.5791], ["O", "4d", 0, 0.3004, 0.0902], ["O", "4d", 0, 0.4007, 0.5739]], "relaxed_in": "r²SCAN", "starting_structure": "a calculated one from the Alexandria database"}, "values": {"spontaneous_polarisation_μC_per_cm2": 33.3, "switching_barrier_upper_bound_meV_per_atom": 1.4, "polar_well_depth_upper_bound_meV_per_atom": 1.4, "ideal_switching_field_upper_bound_MV_per_cm": 0.9, "its_components_along_the_axes_μC_per_cm2": {"c": -33.3}, "quanta_between_branches_μC_per_cm2": {"c": 43.0}, "shifts_along_the_polarisation_Å": {"Ca1": 0.32, "Ca2": 0.16, "Ti": 0.13, "O1": -0.05, "O2": 0.02, "O3": -0.03, "O4": 0.04}, "reference_band_gap_eV": 2.3, "reference_energy_above_the_crystal_meV_per_atom": 1.4, "reference_structure": {"space_group": "I4/mmm", "cell": {"a": 3.842, "c": 19.48}, "sites": [["Ca", "2a", 0, 0, 0], ["Ca", "4e", 0, 0, 0.1851], ["Ti", "4e", 0, 0, 0.3993], ["O", "2b", 0, 0, 0.5], ["O", "4e", 0, 0, 0.3003], ["O", "8g", 0, 0.5, 0.0987]]}}, "measured": ["Measured on Ca3Ti2O7 (Ruddlesden-Popper, Cmc21): spontaneous polarisation 8 μC/cm²."], "ground_state": {"method": "r²SCAN", "program": "dft", "energy_above_hull_meV_per_atom": 45, "magnetic_order": "none"}, "notes_on_the_results": {"notes": ["The path has a gap at every point that was calculated.", "The search went on to far references, which take a large shear, or a shift of over 1.2 Å for some atom or 0.56 Å as a root mean square, but any that DFT was given couldn't be relaxed, or changed too far as it relaxed.", "The remaining notes are on the crystal's structure and ground state.", "Another structure of this formula, one from the Materials Project in space group Cmc2_1, lies 35 meV per atom below the crystal."]}, "run_times": {"this_property": ["r²SCAN relaxation (12 atoms, 60 k-points, 8 steps): 25 s on 4 vCPUs (Intel Xeon).", "r²SCAN relaxation, 6 runs (12 atoms): from 7 s (64 k-points, 5 steps) to 41 s (60 k-points, 19 steps) on 16 vCPUs, summing to 1.7 min.", "r²SCAN single point with band energies, 2 runs (12 atoms, 72 k-points): 12 s (bands at 7 k-points) and 16 s (bands at 60 k-points) on 4 vCPUs (Intel Xeon).", "r²SCAN single point with Berry-phase polarisation, 6 runs (12 atoms, 8×8×8 k-mesh): 24 to 47 s each on 4 vCPUs (Intel Xeon), summing to 4.3 min.", "The learned potential PET-OMat, screening of polarisation-switching paths (12 atoms, 2 paths): 14 s on 4 vCPUs (AMD EPYC).", "r²SCAN single point (12 atoms, 225 k-points): 30 s on 4 vCPUs (Intel Xeon).", "Together these used 51 vCPU-minutes."]}}